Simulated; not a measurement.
{"material": "amorphous Ge₁₇In₁₁Te₄₆Se₂₆", "family": "selector and phase-change alloys", "design": {"base": "Te", "second": "Se", "second_percent": 26, "third": "Ge", "third_percent": 17, "fourth": "In", "fourth_percent": 11}, "nominal_atomic_percent": {"Ge": 17.0, "In": 11.0, "Se": 26.0, "Te": 46.0}, "method": "One cell of this glass, which learned potentials quenched from the melt and DFT then relaxed. One cell's values scatter about the glass's. The melts were cooled under a load, which was chosen to bring six trial glasses near their measured densities. So fast a quench leaves more disorder than a real glass has, and the composition may really crystallise or unmix. VASP then calculated the cells in r²SCAN+rVV10 at one k-point, without spin. A cell counts as relaxed if no force is over 0.15 eV/Å. A learned potential proposes how the ions follow a strain or a field, and directions in which it slides are pinned. That can leave one cell's modulus a fifth too high. The moduli are Voigt's averages, an upper bound. Neighbours are counted within 0.4 Å of the sum of their covalent radii but not across four-membered rings, and their means are over the atoms. The mean bond length averages each kind of bond's median. The formation energy is from the elements' crystals and molecules, whose runs had their own cutoff and k-meshes, with no correction. The electrons' responses are plain r²SCAN's. The spectrum is of independent electrons on a finer mesh, with the empty bands raised by HSE06's shift. Tauc's line is fitted where α is 100,000 to 400,000 per cm. The index is at 1550 nm, from that spectrum alone. The index leaves out the defects' absorption, below the Tauc gap or under 0.25 eV in r²SCAN. A nearly gapless cell's index can be a fifth from the others'.", "check_against_measurements": {"summary": "Against measurements on chalcogenide films and glasses, this method's mean error, and its root-mean-square error in a change, were: density 3% low and 4% (32 cases, and 1 with no value); Young's modulus 14% low and 20% (32 cases); index 7% high and 11% (18 cases); dielectric constant κ 4% high and 24% (8 cases, and 2 with no value); Tauc gap 22% low and 29% (27 cases). Over amorphous materials of all sorts, they were 1% high and 2% for 50 bond lengths, and 1% high and 13% for 53 coordination numbers. Between like materials the Tauc gap did no better than predicting no change. There were too few cases to judge dielectric constant κ. No formation energy or thermal conductivity was compared.", "properties": {"density": {"bar": "met", "least_change_taken_as_resolved": "10%"}, "Young's modulus": {"bar": "missed, with an error in a change of 20%, against a bar of 13% and 44% for predicting no change", "least_change_taken_as_resolved": "22%"}, "refractive index": {"bar": "missed, with an error in a change of 11%, against a bar of 3.5% and 22% for predicting no change", "least_change_taken_as_resolved": "13%"}, "mean bond length": {"bar": "missed, with an error in a change of 2.7% among films, against a bar of 2% and 22% for predicting no change", "least_change_taken_as_resolved": "4%"}, "mean coordination number": {"bar": "missed, with an error in a change of 13% (15% among films), against a bar of 10% and 69% for predicting no change", "least_change_taken_as_resolved": "17%"}}, "failed": {"Tauc gap, between like materials": "an error in a change of 29%, against a bar of 9% and 24% for predicting no change"}}, "atoms_in_the_cell": {"Ge": 17, "In": 12, "Se": 26, "Te": 47}, "density_g_per_cm3": 5.31, "youngs_modulus_gpa": 23.193, "mean_coordination": 2.843, "mean_bond_length_angstrom": 2.675, "formation_energy_ev_per_atom": -0.14, "static_dielectric_constant": 20.432, "refractive_index": 3.635, "tauc_gap_ev": 0.846, "bulk_modulus_gpa": 17.384, "shear_modulus_gpa": 9.077, "electronic_dielectric_constant": 11.87, "hse06_gap_between_levels_at_gamma_ev": 0.975, "failures": [], "structure_from_the_learned_potential": {"cubic_cell_side_angstrom": 14.887, "positions_angstrom": {"Ge": [[2.896, 13.114, 7.934], [10.163, 6.699, 13.616], [6.789, 3.12, 7.723], [7.136, 8.351, 10.306], [11.865, 13.627, 8.936], [9.344, 11.629, 8.308], [4.739, 5.324, 9.595], [8.673, 4.239, 5.222], [1.405, 3.457, 10.004], [2.157, 6.723, 2.074], [10.789, 6.245, 10.032], [6.2, 2.028, 1.73], [14.19, 13.183, 2.642], [13.126, 9.544, 11.334], [3.432, 12.851, 11.049], [12.892, 8.561, 8.43], [8.733, 4.862, 1.818]], "In": [[5.811, 5.034, 13.364], [4.187, 13.004, 0.831], [11.27, 12.68, 5.323], [2.816, 13.654, 4.14], [5.778, 11.187, 6.784], [2.268, 10.397, 2.535], [11.703, 14.316, 12.895], [10.655, 13.543, 1.655], [0.199, 0.096, 11.294], [14.379, 6.233, 10.342], [0.625, 13.668, 0.372], [7.532, 12.977, 3.838]], "Se": [[14.488, 3.923, 11.473], [2.124, 1.251, 10.006], [7.701, 5.794, 3.742], [12.267, 11.75, 2.868], [13.314, 0.293, 3.708], [7.85, 6.084, 14.859], [3.186, 11.003, 6.939], [9.804, 14.435, 3.989], [8.527, 2.525, 1.679], [9.936, 10.561, 6.25], [12.462, 6.043, 8.346], [2.099, 11.425, 0.125], [11.664, 0.552, 0.297], [4.738, 13.775, 9.285], [6.752, 5.112, 10.883], [0.731, 11.981, 4.205], [5.224, 2.7, 3.852], [2.886, 5.014, 11.048], [4.492, 3.605, 7.927], [1.349, 12.645, 9.777], [6.607, 13.535, 6.143], [9.784, 13.947, 7.76], [12.175, 7.202, 11.79], [2.704, 0.086, 1.913], [8.182, 5.038, 7.411], [4.471, 11.812, 3.309]], "Te": [[4.556, 7.707, 8.587], [11.613, 2.511, 7.416], [14.316, 5.093, 4.381], [6.876, 8.936, 5.565], [9.325, 7.975, 8.804], [7.83, 1.292, 9.168], [9.006, 11.725, 0.353], [8.824, 9.055, 12.427], [1.94, 5.738, 14.522], [12.449, 0.86, 10.434], [5.96, 11.585, 13.556], [6.801, 8.987, 14.296], [12.662, 9.024, 5.796], [12.643, 10.043, 14.141], [0.96, 1.339, 13.921], [14.844, 2.241, 3.031], [2.165, 4.884, 3.897], [4.561, 2.973, 14.841], [0.891, 8.53, 11.667], [14.771, 7.97, 14.262], [10.011, 3.956, 11.047], [8.018, 1.142, 13.113], [4.491, 7.555, 5.727], [4.154, 7.322, 13.699], [4.08, 10.459, 11.782], [11.019, 11.536, 10.338], [13.525, 13.14, 7.028], [11.275, 5.188, 1.969], [14.27, 1.813, 7.027], [11.164, 4.095, 13.546], [7.174, 1.947, 5.276], [4.211, 8.204, 2.501], [14.058, 12.69, 12.762], [6.014, 1.164, 11.289], [11.254, 7.993, 0.824], [0.229, 7.768, 5.336], [6.762, 14.373, 1.397], [0.084, 8.35, 2.414], [0.811, 4.136, 7.547], [14.147, 3.119, 0.473], [9.135, 13.613, 12.07], [8.317, 10.523, 2.778], [3.627, 14.489, 13.052], [7.048, 11.06, 9.414], [2.577, 0.298, 6.411], [0.702, 8.088, 8.514], [11.203, 3.699, 4.826]]}}, "structure_relaxed_by_dft": {"cubic_cell_side_angstrom": 14.94, "positions_angstrom": {"Ge": [[2.971, 13.293, 7.929], [9.973, 6.813, 14.22], [6.709, 3.124, 7.812], [6.994, 8.304, 10.101], [11.956, 13.466, 9.04], [9.383, 11.506, 8.268], [4.643, 5.355, 9.627], [8.704, 4.238, 5.4], [1.194, 3.623, 10.063], [2.233, 6.522, 1.901], [10.899, 6.595, 9.908], [6.248, 1.947, 1.699], [14.313, 13.139, 2.649], [13.822, 9.957, 11.09], [3.574, 13.053, 11.034], [12.453, 8.765, 7.967], [8.874, 4.717, 1.963]], "In": [[5.751, 5.061, 13.47], [4.288, 12.903, 0.849], [11.319, 12.765, 5.435], [2.871, 13.553, 4.162], [5.788, 11.228, 6.729], [2.346, 10.323, 2.506], [11.863, 14.108, 12.977], [10.837, 13.672, 1.76], [0.268, 0.093, 11.374], [14.414, 6.671, 10.452], [0.731, 13.68, 0.382], [7.653, 12.997, 3.846]], "Se": [[14.358, 4.212, 11.51], [2.111, 1.493, 10.152], [7.815, 5.735, 3.814], [12.344, 11.822, 3.009], [13.486, 0.205, 3.714], [7.802, 6.034, 0.21], [3.184, 11.144, 6.973], [9.862, 14.536, 4.045], [8.606, 2.399, 1.748], [9.863, 10.637, 6.107], [12.64, 6.198, 8.313], [2.191, 11.372, 0.102], [11.775, 0.535, 0.209], [4.835, 14.018, 9.241], [6.598, 5.076, 10.962], [0.783, 11.886, 4.199], [5.286, 2.611, 3.843], [2.648, 5.34, 10.902], [4.4, 3.552, 8.04], [1.448, 12.843, 9.833], [6.623, 13.58, 6.11], [9.883, 13.876, 7.885], [12.167, 7.836, 11.586], [2.78, 14.871, 1.892], [8.062, 5.09, 7.526], [4.536, 11.688, 3.34]], "Te": [[4.719, 7.708, 8.537], [11.533, 2.459, 7.674], [14.483, 4.994, 4.276], [6.883, 8.998, 5.45], [9.249, 8.053, 8.535], [7.944, 1.377, 9.2], [9.222, 11.786, 0.347], [9.067, 8.57, 12.484], [2.079, 5.564, 14.405], [12.507, 0.68, 10.548], [6.034, 11.538, 13.433], [6.865, 9.006, 14.203], [12.685, 8.744, 5.285], [11.727, 10.37, 14.653], [1.033, 1.373, 13.965], [0.126, 2.077, 2.967], [2.266, 4.819, 3.891], [4.437, 3.22, 0.248], [0.852, 8.516, 12.412], [14.012, 8.046, 14.494], [10.006, 4.425, 11.061], [8.393, 0.994, 13.145], [4.46, 7.63, 5.333], [4.193, 7.398, 13.716], [4.148, 10.581, 11.607], [11.109, 11.255, 10.264], [13.617, 12.996, 7.121], [11.404, 5.037, 2.017], [14.174, 1.834, 7.14], [11.213, 4.604, 13.527], [7.204, 1.967, 5.372], [4.329, 8.04, 2.374], [14.303, 12.643, 12.892], [6.262, 1.01, 11.438], [11.191, 8.028, 1.285], [0.202, 7.553, 5.353], [6.826, 14.302, 1.36], [0.192, 8.246, 2.276], [0.684, 4.165, 7.561], [14.307, 3.088, 0.521], [9.327, 13.45, 12.043], [8.297, 10.501, 2.736], [3.745, 14.534, 13.138], [7.024, 11.077, 9.374], [2.531, 0.314, 6.319], [0.147, 9.067, 8.823], [11.213, 3.629, 5.112]]}}, "run_times": ["melt and quench on a learned NEP in LAMMPS, and an anneal on PET-MAD-S 1.6, 6 runs (98 to 102 atoms): 1,109 to 1,577 s each on 4 vCPUs (AMD EPYC).", "r²SCAN+rVV10 relaxation in VASP, 6 runs (98 to 102 atoms): 630 to 1,327 s each on 16 vCPUs (AMD EPYC, Intel Xeon).", "r²SCAN response to a field in VASP, 4 runs (98 to 102 atoms): 2,803 to 3,778 s each on 16 vCPUs (AMD EPYC, Intel Xeon).", "r²SCAN+rVV10 elastic constants in VASP, 6 runs (98 to 102 atoms): 1,057 to 4,862 s each on 16 vCPUs (AMD EPYC).", "HSE06 levels in VASP, 4 runs (98 to 102 atoms): 203 to 304 s each on 16 vCPUs (AMD EPYC, Intel Xeon).", "r²SCAN optical spectrum in VASP, 4 runs (98 to 102 atoms): 518 to 1,198 s each on 16 vCPUs (AMD EPYC, Intel Xeon).", "r²SCAN+rVV10 force constants in VASP, 3 runs (98 to 102 atoms): 939 to 1,579 s each on 16 vCPUs (AMD EPYC)."]}